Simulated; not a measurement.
{"molecule": "Si(OH)4", "what": "The cross section and rate for the ionisation of tetrahydroxysilane by electrons, with its polarisability, in the gas", "formula": "H4O4Si", "ligands": {"OH": "hydroxo"}, "about": "Each species is calculated as one molecule in vacuum, in its lowest form found. Molecules are chosen to fill series, and some have never been made.", "series": ["The ions of M(OH)4, in the gas", "The ions of Si(OH)3X, in the gas", "The ions of SiX4, in the gas", "The ions of SiH₄₋ₙ(OH)ₙ, in the gas", "The ions of SiMe₄₋ₙ(OH)ₙ, in the gas", "The ions of SiF₄₋ₙ(OH)ₙ, in the gas", "The ions of SiCl₄₋ₙ(OH)ₙ, in the gas", "The ions of Si(NMe2)₄₋ₙ(OH)ₙ, in the gas", "The ions of Si(OH)ₙ, in the gas", "The ions of Si(OH)₄₋ₙ(OMe)ₙ, in the gas", "The ions of Si(OH)₄₋ₙ(OEt)ₙ, in the gas"], "method": {"structure": "The lowest form found of the neutral, a singlet, from starts that the learned potential OrbMol-v2 proposed. It was relaxed in ωB97X-D3(BJ), in PySCF.", "cross_section": "The binary-encounter-Bethe (BEB) model of Kim and Rudd (Phys. Rev. A 50, 3954), a formula with no fitted constant, on the binding and kinetic energies of Hartree–Fock orbitals from PySCF 2.15.1. Those are in def2-TZVP. The level with the largest share (100%) of the orbital that ωB97X-D3(BJ)'s ion lacks is moved to ωB97M-V's vertical ionisation energy, as is any that lies above that, and the others keep Hartree–Fock's energies, which are often too deep. The rates depend strongly on those levels, so they're rougher than the peak. It's the total over all the ions that a collision gives, but leaves out excitation followed by autoionisation. Orbitals of like energies are listed together. Atoms beyond Ne have that basis uncontracted, and SBKJC core potentials, after Huo and Kim (Chem. Phys. Lett. 319, 576). Ionisation from those cores is left out.", "on_G₀W₀'s_levels": "The same sum, on ωB97X-D3(BJ)'s orbitals in that basis, with their binding energies from PySCF's G₀W₀ (density-fitted, by analytic continuation), and with no level moved. Each estimates a band of the photoelectron spectrum, without spin–orbit coupling, though beyond about 20 eV a real band often breaks up into satellites. Levels that DFT puts deeper than 40 eV only keep DFT's energies, and are marked so. A level's make-up is Löwdin's, in the free atoms' orbitals.", "dipole_and_polarisability": "ωB97M-V without its VV10 term, in PySCF, with all electrons in x2c-TZVPPall and diffuse functions. The polarisability is the electronic part alone, from the dipole in small static fields."}, "checks_against_measurements": ["On 13 measured peak cross sections of main-group molecules (etchants, CO2 and halides of Si, Ga, Ge and Sn), BEB on Hartree–Fock's levels is off by a mean of 1.54 Å² (20.6%), and it misses the limits that were set beforehand (20% in values, 50% in their differences, and 85% of those with the right sign). Its mean signed error is -9.8%, and its largest is 3.71 Å². Its differences between related molecules are 38% off, and 10 of the 11 that are clearly not zero have the right sign. On those 13, BEB on G₀W₀'s levels is off by 22.7%, and misses the limits too. On 7 more (alcohols, oxides of nitrogen and C2H2), which are too few to judge, the two are off by 12.5% and 20.6%, or 16.1% and 19.5% with a rough value for SiMe4.", "The rates, and the cross sections away from the peak, aren't checked.", "On 240 measured photoelectron bands up to 20 eV, of 50 small closed-shell molecules with no metal (matched in order), G₀W₀ is off by a mean of 0.24 eV (1.6%) and at most 1.0 eV, which passes the limit of 3% that was set beforehand. On 58 measured first bands of closed shells, many with heavy atoms, G₀W₀ is off by a mean of 0.15 eV (1.3%) and at most 0.5 eV, which passes the limit of 3% that was set beforehand. Radicals' aren't checked.", "On 16 measured polarisabilities (of hydrides, halides, three metallocenes and OsO4), ωB97M-V is off by a mean of 0.31 Å³ (3.6%), which passes the limit of 6% that was set beforehand, as do its trends. It had no case like this one, so this counts as unchecked."], "doubts": ["Some of these results are doubtful; see the notes after them."], "vertical_ionisation_energy_eV": {"ωB97M-V": 11.82, "PBE0-D3(BJ)": 11.38, "r²SCAN-D4": 10.93, "B2GP-PLYP-D3(BJ)": 11.8, "CCSD(T)": 12.19}, "Hartree–Fock_orbitals_[binding_eV,kinetic_eV,electrons]": [[13.7, 63.0, 4, "moved to the ionisation energy"], [14.6, 58.6, 4], [15.3, 59.7, 6], [16.1, 53.3, 2], [19.4, 49.9, 6], [21.3, 43.8, 2], [36.4, 73.1, 6], [37.6, 65.3, 2], [559.5, 794.4, 8]], "BEB_cross_section_Å²": {"12 eV": 0.0196, "15 eV": 0.401, "20 eV": 1.92, "30 eV": 4.9, "50 eV": 7.87, "70 eV": 8.95, "100 eV": 9.25, "200 eV": 8.0, "500 eV": 5.01, "1000 eV": 3.12}, "its_peak": {"eV": 96, "Å²": 9.26}, "BEB_rate_coefficient_for_Maxwellian_electrons_m³_per_s": {"kT = 2 eV": {"value": 6.6e-17, "with_the_methods'_highest_and_lowest_ionisation_energies": [5.7e-17, 1e-16]}, "kT = 3 eV": {"value": 7.8e-16, "with_the_methods'_highest_and_lowest_ionisation_energies": [7.2e-16, 1e-15]}, "kT = 5 eV": {"value": 7e-15, "with_the_methods'_highest_and_lowest_ionisation_energies": [6.7e-15, 8.1e-15]}, "kT = 10 eV": {"value": 4.7e-14, "with_the_methods'_highest_and_lowest_ionisation_energies": [4.6e-14, 5.1e-14]}}, "on_G₀W₀'s_levels": {"G₀W₀_levels_[binding_eV,kinetic_eV,electrons,make-up]": [[12.2, 64.6, 4, "98% O 2p"], [13.2, 59.2, 4, "97% O 2p"], [13.9, 60.7, 6, "89% O 2p"], [14.6, 53.2, 2, "85% O 2p"], [18.2, 51.1, 6, "73% O 2p"], [20.0, 44.0, 2, "70% O 2p"], [31.5, 73.7, 6, "74% O 2s"], [32.6, 64.6, 2, "67% O 2s"], [522.9, 793.8, 8, "100% O 1s", "DFT's"]], "BEB_cross_section_Å²": {"15 eV": 0.618, "20 eV": 2.5, "30 eV": 5.74, "50 eV": 8.96, "70 eV": 10.1, "100 eV": 10.3, "200 eV": 8.8, "500 eV": 5.47, "1000 eV": 3.39}, "its_peak": {"eV": 92, "Å²": 10.3}, "BEB_rate_coefficient_for_Maxwellian_electrons_m³_per_s": {"kT = 2 eV": 8.3e-17, "kT = 3 eV": 1e-15, "kT = 5 eV": 8.7e-15, "kT = 10 eV": 5.6e-14}, "agreement": "Its first level, at 12.22 eV, is 3% above ωB97M-V's vertical ionisation energy. Its peak is 11% above that on Hartree–Fock's levels, and its rate at kT = 3 eV is 27% above theirs."}, "in_ωB97M-V": {"dipole_moment_D": 0.0, "mean_polarisability_Å³": 5.89}, "atoms_in_ωB97X-D3(BJ)_Å": "Si 0.000 0.000 0.000; O -1.574 -0.435 -0.091; H -2.215 0.276 -0.163; O 0.050 1.376 0.883; H 0.837 1.917 0.794; O 0.798 -1.280 0.633; H 0.338 -1.785 1.306; O 0.726 0.339 -1.426; H 1.039 -0.408 -1.940", "notes_on_the_results": {"doubts": ["ωB97M-V is 0.36 eV from CCSD(T) for the vertical ionisation energy, so the main value is unsure."]}, "run_times": ["ωB97X-D3(BJ) relaxations of a neutral species, with its vibrations, and its single points in four functionals and with spin–orbit coupling, and its ions at that structure, its Hartree–Fock orbitals and its dipole in small fields, in PySCF (9 atoms): 369 s on 4 vCPUs (AMD EPYC).", "ωB97X-D3(BJ) single points of a neutral and its cation, with the neutral's Hartree–Fock orbitals and G0W0 levels, in PySCF (9 atoms): 45 s on 4 vCPUs (AMD EPYC)."]}